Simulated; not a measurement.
{"formula": "K3LiMg2Cl8", "space_group": "P-3m1", "property": "spin–orbit splittings at the band edges", "method": {"name": "r²SCAN with spin–orbit coupling", "program": "dft", "known_error": "In our tests on 11 semiconductors with no atom heavier than tellurium, r²SCAN's split-off energies were typically 5% under the measured ones (in Carrier and Wei, arXiv:cond-mat/0403409), while its gaps are usually too narrow, and its spin splittings have had only one test against measurement (Sakano et al., arXiv:1205.3005)."}, "notes": ["The bands, and so the gap, were made self-consistent with spin–orbit coupling, with no atom moved.", "The crystal has an inversion, which with time reversal keeps every level twofold, so no band's spins are split.", "The remaining notes are on the crystal's structure and ground state.", "The gap of a halide in r²SCAN+rVV10 is typically 25 to 35% too narrow, by our tests."], "caution": "Some of these results are doubtful; see the notes after them.", "values": {"r²SCAN_gap_without_the_coupling_eV": 5.69, "r²SCAN_gap_with_the_coupling_eV": 5.69, "valence_top_at": "Γ", "conduction_bottom_at": "Γ", "valence_spin_splitting_meV": 0, "valence_spin_splitting_coefficient_α_eV_Å": 0, "conduction_spin_splitting_meV": 0, "conduction_spin_splitting_coefficient_α_eV_Å": 0}, "structure": {"cell": {"a": 7.001, "c": 8.806}, "sites": [["K", "1a", 0, 0, 0], ["K", "2d", "1/3", "2/3", 0.3909], ["Li", "1b", 0, 0, 0.5], ["Mg", "2d", "1/3", "2/3", 0.7989], ["Cl", "2d", "1/3", "2/3", 0.0567], ["Cl", "6i", 0.162, 0.838, 0.6805]], "relaxed_in": "r²SCAN+rVV10", "starting_structure": "a calculated one from the Alexandria database"}, "ground_state": {"method": "r²SCAN+rVV10", "program": "dft", "energy_above_hull_meV_per_atom": 78, "magnetic_order": "none"}, "notes_on_the_results": {"notes": ["Without the coupling, the valence edge at Γ has three levels within 96 meV. With it, the second pair of levels there lies 68 meV lower than the first, and the third 134 meV lower. The closest fit to one threefold level has a split-off energy of 77 meV. That doesn't count as a value, since without the coupling another level lies only 90 meV beyond them, and may be among those pairs.", "Without the coupling, the conduction edge isn't a threefold level that lies clear of the other bands, so it gets no split-off energy."]}, "run_times": {"this_property": ["r²SCAN single point, 2 runs (14 atoms): 11 s (36 k-points) and 14 s (135 k-points) on 4 vCPUs (Intel Xeon).", "r²SCAN single point with band energies, 2 runs (14 atoms, 36 k-points): 9 s (bands at 4 k-points) and 15 s (bands at 24 k-points) on 4 vCPUs (Intel Xeon).", "r²SCAN+SOC single point with band energies (14 atoms, 36 k-points, with a search for the band edges over many further k-points): 12 s on 16 vCPUs (Intel Xeon).", "Together these used 6.5 vCPU-minutes."]}}